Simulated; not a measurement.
{"formula": "Be3Al2Si6O18", "space_group": "P6/mcc", "property": "the electronic and static permittivities, Born charges and optical vibrations at Γ", "method": {"name": "the dielectric response, starting from the crystal as relaxed in LDA", "program": "our DFT code", "run_in": "LDA", "as_run": ["Our DFT code calculated the response to a field and the vibrations at Γ by perturbation theory in LDA, for the relaxed crystal."], "by_quantity": ["birefringence: LDA, of the electrons alone, at long wavelengths; in size", "refractive index: LDA, of the electrons alone, at long wavelengths"], "in_general": "Perturbation theory gives the electronic permittivity and, except in most magnets, the Born charges. Where it can't take the ground state's functional, another stands in. Harmonic vibrations give the ions' part. Against measurements, r²SCAN's electronic permittivity was typically 5% off (HSE06's 2%), at worst 31% high or 66% low, and the top frequency 3%. Across 120 crystals, r²SCAN's static permittivity was typically 4% off below 20, and 21% above. Our DFT code gives the electrons' response and force constants. A repeat uses VASP. Our own scripts take slopes where runs give only forces or Berry phases, impose symmetry and sum rules, find the modes, and apply Gonze and Lee's formulas."}, "notes": ["Our DFT code calculated the response to a field and the vibrations at Γ by perturbation theory in LDA, for the relaxed crystal."], "values": {"electronic_permittivity": 2.54, "static_permittivity": 5.4, "refractive_index": 1.595, "birefringence": 0.001, "lowest_optical_vibration_at_Γ_in_cm⁻¹": 124, "highest_vibration_at_Γ_without_the_longitudinal_shift_in_cm⁻¹": 1254, "highest_vibration_at_Γ_with_the_longitudinal_shift_in_cm⁻¹": 1295}, "structure": {"cell": {"a": 9.157, "c": 9.18}, "sites": [["Be", "6f", 0.5, 0, 0.25], ["Al", "4c", "1/3", "2/3", 0.25], ["Si", "12l", 0.116, 0.3893, 0], ["O", "12l", 0.0742, 0.7625, 0], ["O", "24m", 0.1454, 0.5001, 0.1458]], "relaxed_in": "LDA", "starting_structure": "a measured one from the Crystallography Open Database"}, "notes_on_the_results": {"notes": ["Electronic permittivity ε∞, with the ions held: 2.54 in the plane of a and b and 2.54 along c, with a mean of 2.54. Well below the gap and above the vibrations, the mean gives a refractive index of 1.595, and the birefringence is 0.001, with the lower index for a field along c.", "Born charges in e, as means over directions: Be +1.86 (principal values +1.24, +2.13 and +2.21), Al +3.01, Si +3.36 (principal values +3.00, +3.09 and +3.99), O1 −1.78 (principal values −3.25, −1.04 and −1.04), O2 −1.76 (principal values −2.38, −1.81 and −1.08).", "Static permittivity, with the ions free and the cell held: 5.34 in the plane of a and b and 5.57 along c, with a mean of 5.41. Of the 2.87 that the ions add to the mean, 0.46 comes from the vibration at 511 cm⁻¹ (kinetic energy 60% O and 30% Al), 0.45 from that at 476 cm⁻¹ (68% O, 17% Si and 11% Al) and 0.31 from that at 360 cm⁻¹ (65% Al and 30% O). The polar vibrations' mean frequency, weighted by what each adds and taken over inverse squares, is 487 cm⁻¹. That leaves out those under 249 cm⁻¹, which together add only 0.05.", "Optical vibrations at Γ, without the longitudinal shift, run from 124 to 1254 cm⁻¹, and number 171. The lowest one's kinetic energy is 82% O, and the highest one's 80% O and 16% Si. With the field that a long polar wave brings, the highest frequency in any direction is 1295 cm⁻¹, and that vibration's kinetic energy is 71% O and 27% Si."]}, "run_times": {"this_calculation": ["Our DFT code, LDA DFPT Γ-point phonons, permittivity and Born charges with their ground state (58 atoms, 3×3×3 k-mesh): 4.4 min on 16 vCPUs (AMD EPYC)."]}}